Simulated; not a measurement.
{"formula": "Li2CaNpSe4", "space_group": "P2/m", "property": "band gap", "method": {"name": "HSE06, without phonons or spin–orbit coupling", "program": "dft", "known_error": "We have no test on such magnets, and in our tests on four magnetic dioxides of actinides HSE06 missed the measured gap by 0.3 eV on average."}, "notes": ["Whether the gap is direct is judged in the zone of the magnetic cell, which is twice as large as the crystal's primitive cell and folds its bands.", "Spin–orbit coupling, which is left out, splits a partly filled f shell, and may change this gap markedly.", "The remaining notes are on the crystal's structure and ground state.", "A partly filled 5f shell has several states in r²SCAN, and a calculation can end in one that is up to 0.1 eV per atom above the lowest, with another gap and another ranking of the magnetic orders.", "The ground state's moments on neptunium are the spins alone, without the orbital moments that spin–orbit coupling brings. The real moments on neptunium, and their order, may be quite different, or they may vanish.", "r²SCAN puts the filled 5f levels of neptunium too high and the empty ones too low, so the real gap may be much wider than r²SCAN's.", "r²SCAN can choose the wrong magnetic order, or give one to a crystal that really has none."], "caution": "Some of these results are doubtful; see the notes after them.", "structure": {"cell": {"a": 6.864, "b": 4.129, "c": 7.107, "beta": 109.56}, "sites": [["Li", "1a", 0, 0, 0], ["Li", "1f", 0, 0.5, 0.5], ["Ca", "1e", 0.5, 0.5, 0], ["Np", "1g", 0.5, 0, 0.5], ["Se", "2m", 0.2493, 0, 0.7375], ["Se", "2n", 0.2464, 0.5, 0.2581]], "relaxed_in": "r²SCAN", "starting_structure": "a calculated one from the Alexandria database"}, "values": {"band_gap_eV": 1.94, "gap_type": "indirect", "least_direct_gap_eV": 2.16, "band_gap_with_spin_orbit_eV": null}, "ground_state": {"method": "r²SCAN", "program": "dft", "energy_above_hull_meV_per_atom": 14, "band_gap_eV": 1.08, "band_gap_with_spin_orbit_eV": 1.03, "magnetic_order": "antiferromagnetic"}, "notes_on_the_results": {"notes": ["HSE06's state is the lower of two that were found with the d or f orbitals filled differently, by 14 meV per atom.", "HSE06 with spin–orbit coupling isn't set up here for magnets. The change that the coupling makes in r²SCAN would leave a gap of 1.89 eV, but what it does to this partly filled shell there needn't hold in HSE06.", "The remaining notes are on the crystal's structure and ground state.", "A run with spin–orbit coupling can settle in several states, so it was started both afresh and from the saved density of a run without the coupling. The start from the density gives the values with the coupling, since it ended 126 meV per Np atom below the fresh start, which had a gap of 0.74 eV. These starts can't rule out a still lower state. Each run that read the density was on the DFT code, and its time includes a repeat of the run that saved it."]}, "run_times": {"this_property": ["HSE06 single point with band energies, 2 runs (16 atoms, 30 k-points, bands at 11 k-points, spin-polarised): 20 to 37 min each on 16 vCPUs (Intel Xeon).", "PBEsol+U single point, 2 runs (16 atoms, 8 k-points, spin-polarised): 16 to 38 s each on 4 vCPUs (Intel Xeon).", "PBEsol+U search for the lowest filling of the orbitals (16 atoms, 8 k-points, spin-polarised, light settings): 40 s on 4 vCPUs (Intel Xeon).", "Together these used 15 vCPU-hours."]}}